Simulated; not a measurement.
{"formula": "Sc6MgPt5", "space_group": "Immm", "property": "electric field gradients and quadrupole couplings", "method": {"name": "r²SCAN", "program": "dft", "known_error": "These runs use's own PAW data, which differ from the ground state's."}, "notes": ["The gradients are for atoms at rest. Vzz is the tensor's principal value of largest size. A coupling is the size of eQVzz/h, for the isotope's tabulated quadrupole moment Q (Stone, IAEA, INDC(NDS)-0833, 2021). A site's number counts its element's sites in the structure's order.", "Spin–orbit coupling is left out, which can move the gradients at and beside Pt. In our tests it moved some heavy elements' by next to nothing, and Bi's in Bi₂Se₃ by over half."], "caution": "Some of these results are doubtful; see the notes after them.", "values": {"sites": {"Sc1": {"Vzz_1e21_V_per_m2": -1.32, "asymmetry": 0.93, "isotope": "45Sc", "quadrupole_coupling_size_MHz": 7.0, "highest_NQR_line_MHz": 1.36}, "Sc2": {"Vzz_1e21_V_per_m2": 1.62, "asymmetry": 0.4, "isotope": "45Sc", "quadrupole_coupling_size_MHz": 8.64, "highest_NQR_line_MHz": 1.82}, "Mg": {"Vzz_1e21_V_per_m2": -0.47, "asymmetry": 0.44, "isotope": "25Mg", "quadrupole_coupling_size_MHz": 2.27, "highest_NQR_line_MHz": 0.657}, "Pt1": {"Vzz_1e21_V_per_m2": -20.8, "asymmetry": 0.5, "Vzz_axis": "along b"}, "Pt2": {"Vzz_1e21_V_per_m2": 8.56, "asymmetry": 0.94, "Vzz_axis": "along b"}, "Pt3": {"Vzz_1e21_V_per_m2": -0.37, "asymmetry": 0.4, "Vzz_axis": "along a"}}}, "structure": {"cell": {"a": 4.639, "b": 6.68, "c": 14.114}, "sites": [["Sc", "4g", 0, 0.2669, 0], ["Sc", "8l", 0, 0.2413, 0.3289], ["Mg", "2b", 0, 0.5, 0.5], ["Pt", "2c", 0.5, 0.5, 0], ["Pt", "4i", 0, 0, 0.1482], ["Pt", "4j", 0.5, 0, 0.3228]], "relaxed_in": "r²SCAN", "starting_structure": "a calculated one from the Alexandria database"}, "ground_state": {"method": "r²SCAN", "program": "dft", "energy_above_hull_meV_per_atom": 29, "magnetic_order": "none"}, "notes_on_the_results": {"notes": ["At Pt3, a coarser mesh of k-points changes the gradient by 6%.", "By Löwdin's projections in the DFT code, Pt1's d orbitals hold 9.05 electrons, and dxy + dx²−y² − (dxz + dyz)/2 − dz² is +0.05, with z along the axis of Vzz; Pt2's d orbitals hold 9.05 electrons, and dxy + dx²−y² − (dxz + dyz)/2 − dz² is −0.02, with z along the axis of Vzz; Pt3's d orbitals hold 9.05 electrons, and dxy + dx²−y² − (dxz + dyz)/2 − dz² is 0.00, with z along the axis of Vzz. These counts move charge from anions to cations, so they compare only between sites with like neighbours, and to about 0.03 electron. A positive imbalance makes Vzz more positive, but uneven p orbitals, which aren't counted, often outweigh it.", "The gradient at Pt1, Pt2 and Pt3 is what is left of large parts that cancel.", "At Sc1, Sc2 and Mg, a coarser mesh of k-points may change the gradient by up to a quarter, or by 0.04 × 10²¹ V/m² where it is small.", "We haven't compared a gradient at Pt1, Pt2 and Pt3 with measurement, so the known error doesn't cover it.", "Where the asymmetry is near 1, Vzz's sign and axis say little."]}, "run_times": {"this_property": ["r²SCAN single point with electric field gradients (12 atoms, 960 k-points): 2.3 min on 4 vCPUs (Intel Xeon).", "r²SCAN single point with electric field gradients on a coarser k-mesh as a check (12 atoms, 432 k-points): 2.0 min on 4 vCPUs (Intel Xeon).", "r²SCAN single point (12 atoms, 432 k-points): 13 s on 16 vCPUs (AMD EPYC).", "Together these used 21 vCPU-minutes."]}}